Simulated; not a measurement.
{"material": "amorphous Zr₇₃Hf₁₉Si₈ oxide", "nominal_atomic_percent": {"Hf": 6.33, "O": 66.67, "Si": 2.67, "Zr": 24.33}, "how_its_cells_were_made": "The learned potential PET-MAD-S 1.6 cooled 6 melts of about 100 atoms (starting temperature 3400 to 4100 K) at 76 to 260 K/ps, with its pressure corrected to DFT's, to 45% of their starting temperature, and then to 300 K in a few ps. VASP, in r²SCAN+rVV10 without spin, then relaxed each glass's atoms and volume at 0 K. Springs kept the hot anions from pairing. So fast a quench leaves more disorder than a real glass has, and the composition may really crystallise or unmix.", "cell": "Number 6 of 6. One cell's values scatter about the glass's.", "atoms_in_the_cell": {"Hf": 6, "O": 66, "Si": 3, "Zr": 24}, "structure": {"method": "A learned potential's quench, last relaxed in r²SCAN+rVV10 by our DFT code.", "cubic_cell_side_angstrom": 10.719, "positions_angstrom": {"Hf": [[4.64, 9.3, 6.89], [5.92, 2.0, 7.21], [3.22, 1.07, 1.93], [3.87, 6.86, 1.35], [4.88, 0.55, 9.82], [0.31, 9.97, 5.21]], "O": [[7.55, 2.84, 4.91], [3.93, 5.09, 2.33], [6.58, 2.81, 2.43], [7.87, 1.36, 0.41], [0.56, 8.71, 6.79], [10.36, 1.79, 10.28], [6.76, 6.71, 9.83], [1.09, 7.67, 9.33], [1.11, 5.91, 7.08], [1.69, 6.75, 1.1], [3.71, 10.26, 8.53], [9.42, 6.05, 5.99], [10.11, 3.71, 4.4], [9.15, 10.22, 9.67], [8.44, 8.49, 7.86], [3.56, 5.82, 5.22], [8.11, 7.03, 4.13], [9.34, 7.72, 10.26], [3.46, 7.73, 7.56], [1.23, 8.43, 4.4], [3.76, 2.63, 3.14], [3.59, 8.79, 5.24], [8.4, 9.73, 1.36], [1.93, 3.01, 4.96], [9.53, 5.8, 8.6], [1.08, 10.41, 8.82], [1.22, 3.85, 2.39], [4.65, 2.36, 8.83], [1.38, 4.69, 9.84], [9.13, 9.18, 5.17], [6.04, 4.84, 4.26], [3.14, 8.35, 2.52], [1.82, 0.54, 6.38], [0.85, 9.47, 0.63], [5.5, 7.47, 2.32], [10.26, 1.14, 7.52], [6.64, 4.25, 0.2], [8.44, 3.33, 9.52], [1.13, 5.93, 4.23], [4.85, 0.52, 6.17], [3.93, 7.88, 10.32], [6.08, 9.89, 0.2], [6.51, 6.32, 7.14], [10.45, 9.91, 2.96], [9.59, 1.99, 2.16], [10.06, 7.19, 2.4], [2.1, 0.6, 3.74], [3.29, 10.57, 0.31], [4.26, 5.26, 10.44], [4.04, 5.14, 7.86], [1.9, 2.28, 8.44], [6.55, 3.92, 7.56], [6.91, 9.76, 3.36], [1.21, 1.35, 1.53], [9.96, 4.57, 0.65], [8.27, 4.56, 2.83], [4.68, 10.7, 2.88], [4.57, 3.05, 5.96], [10.14, 3.79, 7.17], [10.23, 1.1, 4.83], [6.1, 8.57, 5.57], [5.09, 1.6, 0.87], [5.84, 8.62, 8.43], [7.9, 1.67, 7.09], [6.58, 0.62, 8.73], [3.04, 2.94, 0.35]], "Si": [[1.15, 1.0, 7.82], [10.32, 5.37, 7.22], [7.1, 3.77, 3.68]], "Zr": [[7.55, 5.0, 8.94], [4.99, 8.83, 3.67], [8.31, 3.3, 1.0], [4.89, 3.71, 1.16], [10.07, 0.21, 0.93], [7.82, 7.67, 6.09], [0.86, 3.19, 0.43], [0.08, 6.31, 10.57], [10.33, 8.83, 8.6], [5.25, 4.98, 6.1], [3.32, 1.54, 5.1], [8.63, 1.38, 8.99], [2.58, 4.55, 3.81], [0.5, 2.16, 3.42], [6.64, 0.31, 1.76], [8.69, 8.75, 3.17], [3.11, 3.83, 9.08], [1.12, 8.32, 2.36], [2.09, 7.23, 5.88], [2.44, 9.21, 9.83], [7.46, 8.68, 9.78], [4.82, 6.79, 8.87], [9.77, 5.67, 3.9], [9.32, 2.5, 5.91]]}}, "density": {"method": "The volume that VASP's r²SCAN+rVV10 gave after the learned potential's quench.", "known_error": "It was 4% from the measured density (root mean square) in 45 oxide glasses and dense films.", "g_per_cm3": 5.93}, "thermal_conductivity": {"method": "Calculated by the harmonic theory of Allen and Feldman, in r²SCAN+rVV10 without spin, by our plane-wave PAW DFT code. That relaxed the cell's atoms again at its volume, to 0.003 eV/Å, and found its force constants by perturbation theory, at 500 eV and Γ. They were interpolated to 4×4×4 wavevectors, with the long-ranged forces of the Born charges. A mode's diffusivity sums its couplings to the others by the heat flux, and we gave that sum's delta function a Gaussian's standard deviation of 1.2 meV, which is four spacings of the lower half of the modes. The modes have Bose–Einstein statistics, and the structure is frozen at every temperature. Anharmonicity, the long free paths of sound waves, any electrons' heat and a film's interfaces are left out.", "known_error": "It usually reads low, and it failed its check on films. For about 55 bulk oxide glasses at room temperature, it gave a median 0.8 of the measured value, and 0.65 to 1.1 for eight in ten. About a quarter of those were measured as diffusivities, which we multiplied by our own heat capacities. For 19 oxide and nitride films the median was 0.8 too, but that range was 0.5 to 1.6, and it predicted the changes between one laboratory's films no better than assuming none. In–Zn and In–Ga–Zn oxides read 0.45 to 0.75, and no oxide of Hf or Zr could be checked. Other temperatures are nearly unchecked, and the cold values can be much lower still, as Si₃N₄'s was at 100 K.", "at_300_k_w_per_m_k": 0.931, "along_x_y_and_z_at_300_k_w_per_m_k": [0.974, 0.892, 0.927], "by_temperature_w_per_m_k": {"100 K": 0.448, "150 K": 0.638, "200 K": 0.773, "250 K": 0.866, "300 K": 0.931, "400 K": 1.01, "500 K": 1.05, "600 K": 1.08}}, "dielectric_response": {"method": "Perturbation theory in r²SCAN+rVV10 by our DFT code, on a shifted 2×2×2 mesh, with the ions' part from the harmonic modes at Γ. One soft mode can dominate that part in a cell.", "known_error": "These weren't themselves checked against measurements. In 356 oxide cells both constants were a median 2% above those of a method in VASP, whose static constant erred by about 25% against measured oxides. That one was 1.6 to 1.8 times too high for five of nine films with much La or Zr, and only 0.4 to 0.6 of the four highest measured constants, those of Nb₂O₅, SrTa₂O₆, LaLuO₃ and a bismuth borate.", "electronic_dielectric_constant": 4.44, "static_dielectric_constant": 20.2, "mean_born_charges_e": {"Hf": 5.0, "O": -2.49, "Si": 3.61, "Zr": 5.14}}, "notes_on_the_results": {"remarks": ["1 of the 6 melts showed Bragg peaks at first, and ended amorphous only when cooled again, faster."]}, "run_times": ["r²SCAN+rVV10 relaxation, perturbation theory with a field and Allen–Feldman sums in our DFT code (99 atoms): 609 s on 16 vCPUs (AMD EPYC)."]}